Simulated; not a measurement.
{"formula": "NaLiB2N2H10", "space_group": "P-1", "property": "band gap", "method": {"name": "HSE06, without phonons or spin–orbit coupling, but for the values that name the coupling", "program": "dft"}, "notes": ["HSE06's band edges were sought on its k-mesh, at points where the ground state's bands lie at or near their edges, and where its own levels pointed to a narrower gap. So a place that symmetry doesn't fix is usually taken from those bands, and is only rough.", "Coordinates of k are in the reciprocal axes of the conventional cell."], "caution": "The crystal's structure or ground state is in some doubt; see the notes after the results.", "values": {"band_gap_eV": 5.53, "gap_type": "indirect", "valence_top_at": "zone-boundary point k = (0.5, 0, −0.5)", "conduction_bottom_at": "zone-boundary point k = (0, 0, 0.5)", "least_direct_gap_eV": 5.81, "least_direct_gap_at": "near k = (0.08, −0.17, 0.3)", "band_gap_with_spin_orbit_eV": 5.53}, "structure": {"cell": {"a": 4.867, "b": 6.816, "c": 8.739, "alpha": 102.79, "beta": 102.88, "gamma": 102.53}, "sites": [["Na", "2i", 0.1581, 0.2684, 0.4799], ["Li", "2i", 0.4766, 0.0569, 0.8651], ["B", "2i", -0.0078, 0.8708, 0.2567], ["B", "2i", 0.3962, 0.6748, 0.7019], ["N", "2i", 0.1539, 0.7517, 0.1522], ["N", "2i", 0.5412, 0.7744, 0.8893], ["H", "2i", 0.0342, 0.9703, 0.7851], ["H", "2i", 0.1388, 0.5748, 0.6758], ["H", "2i", 0.14, 0.927, 0.4003], ["H", "2i", 0.2113, 0.6392, 0.2013], ["H", "2i", 0.0228, 0.6725, 0.0373], ["H", "2i", 0.2566, 0.2317, 0.7511], ["H", "2i", 0.2371, 0.1824, 0.0899], ["H", "2i", 0.4017, 0.812, 0.6303], ["H", "2i", 0.5002, 0.3387, 0.0534], ["H", "2i", 0.5257, 0.554, 0.642]], "relaxed_in": "r²SCAN+rVV10", "starting_structure": "a measured one from the Crystallography Open Database"}, "ground_state": {"method": "r²SCAN+rVV10", "program": "dft", "energy_above_hull_meV_per_atom": 35, "band_gap_eV": 4.47, "magnetic_order": "none"}, "notes_on_the_results": {"notes": ["Spin–orbit coupling doesn't change the gap in r²SCAN on this structure, and so is taken not to change HSE06's.", "The remaining notes are on the crystal's structure and ground state.", "Its volume ends 9% smaller than in the measured structure from which it began, which is beyond the usual error.", "Learned potentials relaxed some other structures of this formula and put them higher, and DFT didn't calculate them, so one may still be lower."], "on_the_method": {"known_error": "In our tests on crystals other than halides to which it gave 4 to 6 eV, HSE06 missed 14 measured band gaps by 0.4 eV on average, nearly always too narrow, and 28 edges of absorption by as much, either way."}}, "run_times": {"this_property": ["HSE06 single point with band energies (32 atoms, 24 k-points, bands at 4 k-points): 15 s on 16 vCPUs (AMD EPYC).", "r²SCAN single point, 2 runs (32 atoms): 6 s (40 k-points) and 12 s (160 k-points) on 16 vCPUs (AMD EPYC).", "r²SCAN single point with band energies, 3 runs (32 atoms, 40 k-points): from 7 s (bands at 45 k-points) to 12 s (bands at 155 k-points) on 16 vCPUs (AMD EPYC), summing to 26 s.", "r²SCAN+SOC single point with band energies (32 atoms, 40 k-points, with a search for the band edges over many further k-points): 13 s on 16 vCPUs (AMD EPYC).", "Together these used 19 vCPU-minutes.", "Of these, the runs added for a study of the band edges with spin–orbit coupling (methods run: r²SCAN, r²SCAN+SOC) used 15 vCPU-minutes.", "A calculation may also rest on runs that weren't added for it."]}}